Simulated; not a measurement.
{"formula": "Tl3AsO4", "space_group": "P6_3", "property": "elastic stiffness", "method": {"name": "r²SCAN, from the stresses under strains of about 1% with the atoms relaxed, at 0 K", "program": "dft", "known_error": "In our tests of r²SCAN on semiconductors and insulators without moments, the bulk modulus was typically 6% from the measured one (167 crystals), and the shear modulus 4%, mostly too high (57)."}, "notes": ["The constants are the independent ones, in Voigt's notation, with x along a and y in the plane of a and b.", "The first three moduli are a polycrystal's, as Hill's means of Reuss's and Voigt's bounds, and they give the sound speeds and the Debye temperature. The hydrostatic bulk modulus is a single crystal's, in the limit of zero pressure. The minimum conductivity is Cahill's estimate of what vibrations alone would carry in the same solid fully disordered, at high temperature, and isn't the crystal's.", "An elastically stable crystal can still have unstable vibrations.", "The values leave out spin–orbit coupling.", "The remaining notes are on the crystal's structure and ground state.", "The gap in r²SCAN is typically 20 to 30% too narrow, by our tests."], "structure": {"cell": {"a": 8.737, "c": 5.206}, "sites": [["Tl", "6c", 0.089, 0.3623, 0], ["As", "2b", "1/3", "2/3", 0.4849], ["O", "2b", "1/3", "2/3", 0.1552], ["O", "6c", 0.1249, 0.5253, 0.5853]], "relaxed_in": "r²SCAN", "starting_structure": "a calculated one from the Materials Project"}, "values": {"bulk_modulus_GPa": 10.9, "shear_modulus_GPa": 8.8, "young_modulus_GPa": 20.8, "poisson_ratio": 0.18, "elastically_stable": true, "elastic_constants_GPa": {"C11": 16.3, "C12": 3.1, "C13": 9.5, "C33": 31.5, "C44": 13.5}, "density_g_per_cm3": 7.26, "hydrostatic_bulk_modulus_GPa": 9.7, "bulk_modulus_bounds_GPa": [9.7, 12.0], "shear_modulus_bounds_GPa": [8.1, 9.5], "universal_anisotropy_index": 1.1, "bulk_over_shear_modulus": 1.23, "young_moduli_along_x_y_z_GPa": [13.4, 13.4, 22.2], "linear_compressibilities_along_x_y_z_per_TPa": [51.1, 51.1, 0.93], "longitudinal_sound_speed_km_per_s": 1.77, "transverse_sound_speed_km_per_s": 1.1, "mean_sound_speed_km_per_s": 1.21, "debye_temperature_K": 130, "minimum_lattice_thermal_conductivity_W_per_m_K": 0.29}, "ground_state": {"method": "r²SCAN", "program": "dft", "energy_above_hull_meV_per_atom": 0, "magnetic_order": "none"}, "run_times": {"this_property": ["r²SCAN relaxation in a fixed cell for the elastic constants, 5 runs (16 atoms, 96 k-points): from 14 s (1 step) to 9.0 min (5 steps) on 4 vCPUs, summing to 16 min."]}}